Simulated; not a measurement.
{"formula": "WMo3Se4S4", "space_group": "P3m1", "property": "refractive index and optical absorption", "method": {"name": "r²SCAN+rVV10 by independent particles, moved to HSE06's gap, without excitons, local fields, phonons or spin–orbit coupling", "program": "dft", "known_error": "In our tests on 54 crystals with direct gaps over 1.2 eV, it missed the refractive index measured below the gap by 3% on average, while Abbe numbers were about a quarter too high, and absorption near the edge was often only half the measured."}, "notes": ["Local fields would lower the index and the absorption most for light polarised perpendicular to its layers. In our tests on four layered semiconductors, that index less the one within the layers was 0.2 to 0.6 too high, so a large birefringence may be half the real one, and a small one many times too small or of the wrong sign. If p, d or f levels of W form a band edge, spin–orbit coupling mixes them, which can brighten a weak or forbidden transition, though not one that parity forbids, and can shrink the spread between polarisations.", "The remaining notes are on the crystal's structure and ground state.", "With spin–orbit coupling a gap in r²SCAN+rVV10 is usually too narrow, so it needn't be nearer the real one than the gap without."], "caution": "Some of these results are doubtful; see the notes after them.", "structure": {"cell": {"a": 3.236, "c": 25.564}, "sites": [["W", "1a", 0, 0, 0], ["Mo", "1a", 0, 0, 0.4912], ["Mo", "1b", "1/3", "2/3", 0.25], ["Mo", "1b", "1/3", "2/3", 0.7409], ["Se", "1a", 0, 0, 0.6751], ["Se", "1a", 0, 0, 0.8067], ["Se", "1b", "1/3", "2/3", 0.0661], ["Se", "1b", "1/3", "2/3", 0.9339], ["S", "1a", 0, 0, 0.1899], ["S", "1a", 0, 0, 0.3101], ["S", "1b", "1/3", "2/3", 0.4311], ["S", "1b", "1/3", "2/3", 0.5513]], "relaxed_in": "r²SCAN+rVV10", "starting_structure": "a calculated one from the Alexandria database"}, "values": {"refractive_index_at_long_wavelengths": 3.55, "electronic_permittivity": 12.6, "refractive_index_at_589_nm": 4.42, "refractive_index_at_589_nm_by_polarisation": {"across c": 4.87, "along c": 3.35}, "birefringence_at_long_wavelengths": 0.776, "birefringence_at_589_nm": 1.523, "abbe_number": null, "onset_of_direct_absorption_at_1_per_μm_eV": 1.79, "onset_above_band_gap_eV": 0.89, "onset_of_direct_absorption_at_10_per_μm_eV": 2.08, "direct_absorption_at_589_nm_per_μm": 11, "efficiency_of_an_ideal_solar_cell_0.5_μm_thick_by_direct_absorption_percent": 11.5}, "ground_state": {"method": "r²SCAN+rVV10", "program": "dft", "energy_above_hull_meV_per_atom": 29, "magnetic_order": "none"}, "notes_on_the_results": {"notes": ["Every transition is moved up by 0.23 eV, which makes the least direct gap 0.90 eV, as in HSE06. That is also its band gap.", "The transition across r²SCAN+rVV10's least direct gap, at K, is forbidden or nearly so: its Kane energy 2|p|²/m is under 0.01 eV. The first transition at that point whose mean Kane energy is 1 eV or more lies 0.91 eV higher.", "Direct absorption that is under 1 per μm, but can still matter in a thick piece, begins at the least direct gap of 0.90 eV.", "Some polarisation reaches 1 per μm at 1.78 eV, and at 2.29 eV all of them do, a spread of 0.51 eV. By axis, it is first reached at 1.78 eV across c and 2.29 eV along c.", "Up to 8 eV, the mean ε₂, smoothed by 0.1 eV, has peaks of 18 at 3.1 eV and 14 at 4.9 eV.", "Light of 589 nm lies above the direct gap, so the index there is the real part of a complex one, which we haven't tested and which can change fast with the wavelength. The mean index rises by 0.3270 from 656 to 486 nm, for an Abbe number of 10.4, which doesn't count, since the crystal absorbs at or near those wavelengths.", "Sunlight (AM1.5G) offers 52.1 mA/cm² above the band gap of 0.90 eV, of which a film 500 nm thick on a mirror, with no reflection at its front, absorbs 21.2. With only the radiative loss of a perfect absorber with that gap, a film's efficiency would be 11.5%.", "Spin–orbit coupling, which is left out, narrows the least direct gap by 0.29 eV, and may move the onsets by as much. A solar cell's efficiency could be far from this one.", "The onsets share the error of HSE06's gap. In our tests on 27 semiconductors to which it gave under 1 eV, HSE06 missed the measured gap by 0.2 eV on average.", "The remaining notes are on the crystal's structure and ground state.", "Another structure of this formula, one from the Materials Project in space group P3m1 too but with its atoms arranged differently, lies 15 meV per atom below the crystal.", "At its size, the gap in r²SCAN+rVV10 is typically 20 to 40% too narrow, by our tests, and can be under half the real one."]}, "run_times": {"this_property": ["HSE06 single point with band energies (12 atoms, 144 k-points, bands at 3 k-points): 91 s on 16 vCPUs (AMD EPYC).", "HSE06 single point (12 atoms, 144 k-points): 39 s on 16 vCPUs (AMD EPYC).", "r²SCAN+rVV10 single point with independent-particle optics (12 atoms, 144 k-points, 138 bands, k·p interpolation between the k-points): 64 s on 4 vCPUs (AMD EPYC).", "r²SCAN+rVV10 single point with independent-particle optics (12 atoms, 144 k-points, 1 k-point for the optics, 38 empty bands): 52 s on 4 vCPUs (AMD EPYC).", "Together these used 42 vCPU-minutes."]}}